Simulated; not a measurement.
{"formula": "ZnBr2", "space_group": "I4_1/acd", "property": "point defect", "of": {"defect": "interstitial H"}, "method": {"name": "HSE06 supercell at one k-point, with the atoms held where r²SCAN+rVV10 left them after a search in PBEsol, and corrected for its size", "program": "VASP 6.6.1, with our DFT code for the band gap and the permittivities, and pydefect 0.10.1 for the correction", "known_error": "Hydrogen's levels were 0.09 eV from measured ones on average in eight semiconductors, though in wide gaps it came out deep where a shallow state is also seen."}, "notes": ["Charges from +1 to −1 were calculated, in a supercell of 48 atoms whose images lie 11.2 Å apart. There, at one mean-value k-point, away from Γ, VASP relaxed twelve defect structures with PBEsol, and then, with r²SCAN+rVV10, the best at each charge that the defect held. A relaxation stops, often at its first step in the second functional, once it is predicted to gain under 4 meV more in the first or 8 meV in the second, and that gain is counted. One that runs out of steps may have up to 50 meV left. The size correction (after Kumagai and Oba) uses a static permittivity of 4.9 to 5.4 by axis.", "Only its likeliest places were calculated, so a lower one may have been missed. Only the nearest neighbours are listed, so longer bonds may be left out.", "The remaining notes are on the crystal's structure and ground state.", "The gap of a halide in r²SCAN+rVV10 is typically 25 to 35% too narrow, by our tests."], "caution": "Some of these results are doubtful; see the notes after them.", "structure": {"origin_choice": 2, "cell": {"a": 11.204, "c": 21.837}, "sites": [["Zn", "32g", 0.1159, 0.1244, 0.3128], ["Br", "16d", 0, 0.25, 0.0042], ["Br", "16e", 0.2429, 0, 0.25], ["Br", "32g", 0.0082, -0.0015, 0.8755]], "relaxed_in": "r²SCAN+rVV10", "starting_structure": "a measured one from the Crystallography Open Database"}, "values": {"host_band_gap_eV": 4.51, "stable_charges": [1, -1], "transition_levels": [{"charges": "+1/-1", "above_valence_band_eV": 2.65, "below_conduction_band_eV": 1.87}]}, "ground_state": {"method": "r²SCAN+rVV10", "program": "our DFT code", "energy_above_hull_meV_per_atom": 0, "magnetic_order": "none"}, "notes_on_the_results": {"notes": ["VASP then ran HSE06 on three of the defect's structures and on the perfect cell, with the atoms held. Those are the states that were stable in r²SCAN or might become so, and the hybrid hasn't tested any other charge. The valence-band top is the perfect cell's highest level, moved by r²SCAN's step from its k-point to the true top, and the gap of 4.5 eV is HSE06's by our DFT code.", "As the Fermi level rises through the gap, the defect's charge goes from +1 to −1. (+1/−1) lies 2.65 eV above the valence-band top and 1.87 eV below the conduction-band bottom. It takes more than one electron at once (negative U), and there the charge 0 lies 0.65 eV higher.", "Counting from the valence-band top, the study from r²SCAN+rVV10's energies, in the same gap, has (+1/−1) at 2.55 eV.", "At a charge of +1, it has 2 Br at 1.70 to 1.84 Å. At a charge of −1, it has 3 Zn at 1.80 to 1.88 Å.", "HSE06 often makes so wide a gap too narrow, by a few tenths of an eV or, in the widest, by over 2 eV, so levels may lie further from one edge or both than is given, and one just inside the true gap may be missed.", "Another form of this crystal is 1 meV per atom lower, so this one may be unstable to a distortion that this supercell can't hold."]}, "run_times": {"this_property": ["Our DFT code, r²SCAN single point (48 atoms, 2×2×2 k-mesh): 24 s on 4 vCPUs (AMD EPYC).", "Our DFT code, r²SCAN single point (48 atoms, 32 k-points): 14 s on 16 vCPUs (AMD EPYC).", "Our DFT code, r²SCAN single point with band energies, 3 runs (48 atoms): from 7 s (2×2×2 k-mesh, bands at 3 k-points) to 24 s (2×2×2 k-mesh, bands at 20 k-points) on 16 vCPUs (AMD EPYC), summing to 40 s.", "Our DFT code, HSE06 single point (48 atoms, 9 k-points): 2.9 min on 32 vCPUs (Intel Xeon).", "Our DFT code, r²SCAN DFPT Γ-point phonons, permittivity and Born charges with their ground state (48 atoms, 2×2×2 k-mesh, further k-points of its own for the field's response): 82 s on 16 vCPUs (AMD EPYC).", "pydefect, finite-size charge corrections, 14 runs: 1 to 3 s each on 4 vCPUs (AMD EPYC), summing to 28 s.", "Its runs, timed or not, include those on the perfect crystal, and the semilocal search for the defect's structures."]}}